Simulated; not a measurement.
{"formula": "Li3Ni(AsO4)(CO3)", "space_group": "P2_1/m", "property": "refractive index and optical absorption", "method": {"name": "r²SCAN+U by independent particles, moved to HSE06's gap, without excitons, local fields, phonons or spin–orbit coupling", "program": "dft", "known_error": "We have no test on magnets, and in our tests on 54 other crystals with direct gaps over 1.2 eV, it missed the refractive index measured below the gap by 3% on average."}, "notes": ["In a magnet one shift for all transitions is crude, and those within an ion's own shell, which colour many such crystals, are missing.", "The onsets share the error of HSE06's gap. In our tests on 44 magnetic insulators of 3d metals, HSE06 missed the measured gap, mostly an edge of absorption, by 0.7 eV on average, and was usually too wide.", "The remaining notes are on the crystal's structure and ground state.", "In our tests on oxides of divalent Mn or Ni, the gap in r²SCAN with a U was mostly too narrow, by up to 1.8 eV.", "r²SCAN+U can choose the wrong magnetic order, or give one to a crystal that really has none."], "structure": {"cell": {"a": 4.981, "b": 6.474, "c": 8.424, "beta": 94.97}, "sites": [["Li", "2e", 0.2136, 0.25, 0.0989], ["Li", "4f", 0.2524, 0.514, 0.7338], ["Ni", "2e", 0.7923, 0.25, 0.6783], ["C", "2e", 0.6833, 0.25, 0.9656], ["As", "2e", 0.278, 0.25, 0.4156], ["O", "2e", 0.166, 0.25, 0.5974], ["O", "2e", 0.4991, 0.25, 0.8479], ["O", "2e", 0.62, 0.25, 0.4429], ["O", "2e", 0.6183, 0.25, 0.1099], ["O", "2e", 0.93, 0.25, 0.9325], ["O", "4f", 0.1656, 0.0543, 0.2943]], "relaxed_in": "r²SCAN+U (U = 2.4 eV on Ni)", "starting_structure": "a calculated one from the Materials Project"}, "values": {"refractive_index_at_long_wavelengths": 1.69, "electronic_permittivity": 2.86, "refractive_index_at_589_nm": 1.71, "refractive_index_at_589_nm_by_polarisation": {"along b": 1.65, "at 15° from a": 1.72, "at 10° from c": 1.76}, "birefringence_at_long_wavelengths": 0.104, "birefringence_at_589_nm": 0.109, "abbe_number": 51, "onset_of_direct_absorption_at_1_per_μm_eV": 5.7, "onset_above_band_gap_eV": 0.21, "onset_of_direct_absorption_at_10_per_μm_eV": 6.11, "direct_absorption_at_589_nm_per_μm": 0, "efficiency_of_an_ideal_solar_cell_0.5_μm_thick_by_direct_absorption_percent": 0.0}, "ground_state": {"method": "r²SCAN+U", "program": "dft", "energy_above_hull_meV_per_atom": 61, "magnetic_order": "antiferromagnetic"}, "notes_on_the_results": {"notes": ["Every transition is moved up by 1.25 eV, which makes the least direct gap 5.55 eV, as in HSE06. The band gap in HSE06 is 5.49 eV, and without phonons nothing is absorbed between the two.", "The transition across r²SCAN+U's least direct gap is forbidden or nearly so: its Kane energy 2|p|²/m is under 0.01 eV. The first transition at that point whose mean Kane energy is 1 eV or more lies 1.67 eV higher.", "Some polarisation reaches 1 per μm at 5.68 eV, and at 6.14 eV all of them do, a spread of 0.45 eV. The first polarisation lies at 3° from b and the last nearly perpendicular to the bc plane, 87° apart.", "Up to 13 eV, the mean ε₂, smoothed by 0.1 eV, has peaks of 1.4 at 6.2 eV, 3.1 at 9.2 eV and 2.3 at 10.6 eV."]}, "run_times": {"this_property": ["HSE06 single point with band energies (52 atoms, 12 k-points, bands at 6 k-points, spin-polarised): 78 s on 32 vCPUs (Intel Xeon).", "r²SCAN+U single point with independent-particle optics (52 atoms, 72 k-points, 325 bands, k·p interpolation between the k-points, spin-polarised): 1.9 min on 16 vCPUs (AMD EPYC).", "r²SCAN+U single point with independent-particle optics (52 atoms, 72 k-points, 1 k-point for the optics, 100 empty bands, spin-polarised): 57 s on 16 vCPUs (AMD EPYC).", "Together these used 88 vCPU-minutes."]}}